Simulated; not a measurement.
{"material": "amorphous GeO₂ on GaN", "family": "amorphous insulators on GaN and silicon carbide", "design": {"channel": "GaN", "host": "Ge", "guest": null, "share": 0.3, "nitrogen": 0}, "what": "one cell of amorphous GeO₂", "formula": "Ge38O76", "method": "Quenched from the melt with the learned potential PET-MAD, which also gave the vibrations, and relaxed with its cell in r²SCAN (our DFT code). The gap with vibrations is from one snapshot, so its difference from the gap at rest is noisy. A gap is at Γ. It passes over one filled level for every 20 anions, and up to as many empty ones that are spread over fewer than ten atoms. The optical permittivity is from r²SCAN in VASP.", "check_against_measurements": {"summary": "Barriers for holes were compared with 18 photoemission values from three groups, mostly of simple oxides on GaN. A change of insulator within one group's values was 0.63 eV off, against 1.03 eV for predicting no change, but among the metal oxides alone it was hardly better than predicting no change. Barriers for electrons failed the same check (1.6 eV off, no better than no change), and oxynitrides, the interface's own dipole and the other properties are unchecked.", "properties": {"barrier for holes": {"bar": "missed, with an error in a change of 0.63 eV, where 0.5 was allowed and predicting no change gives 1.03", "least_change_taken_as_resolved": "0.65 eV"}}, "failed": {"barrier for electrons": "an error in a change of 1.63 eV, against a bar of 0.50 and 1.60 for predicting no change"}}, "known_limit": "Against 12 measured cases on GaN and SiC, ten of this method's conduction edges were within about 0.8 eV, as often high as low. MgO's was about 3 eV too low, and that of an oxide of Al and Ti 1.5 eV too high. So a change in the barrier for electrons between insulators was no better than predicting none.", "caveats": ["By our own rule, a cell is partly crystallised if its cations' strongest Bragg peak is over half a perfect crystal's. Glassy ones have 0.15 to 0.4 of it, and some lie between.", "The hybrid's gaps of these glasses can miss those of real films by about 2 eV either way. Silica's is 9.9 eV against a measured 8.9 (Afanas'ev and Stesmans, 2000), and MgO's barriers on GaN are 2.3 eV for holes and 0.1 for electrons, against a measured 1.2 and 2.8 (Supardan and colleagues, 2019)."], "quench_ps": 15.0, "partly_crystallised": false, "density_g_cm3": 3.594, "optical_permittivity_zz": 2.555, "gap_ev": {"r2scan": 4.059, "hse06": 5.288, "dielectric_dependent_pbe0": 7.581, "dielectric_dependent_pbe0_with_vibrations": 7.1}, "cations": {"Ge": {"anions_around": 4.0, "median_bond_angstrom": 1.747}}, "largest_force_left_ev_angstrom": 0.019, "structure_from_learned_potential": {"lattice_angstrom": [[12.237, 0.0, 0.0], [0.0, 12.237, 0.0], [0.0, 0.0, 12.237]], "sites_fractional": [["O", 0.8206, 0.8306, 0.332], ["Ge", 0.3941, 0.4715, 0.8787], ["O", 0.0694, 0.9749, 0.2318], ["O", 0.5444, 0.2767, 0.434], ["Ge", 0.791, 0.0585, 0.5807], ["O", 0.4717, 0.7045, 0.1205], ["O", 0.7247, 0.7198, 0.5217], ["O", 0.9035, 0.8998, 0.8278], ["Ge", 0.1645, 0.6693, 0.2579], ["O", 0.1438, 0.6152, 0.3885], ["O", 0.0238, 0.6521, 0.0013], ["Ge", 0.5027, 0.8257, 0.1888], ["O", 0.2877, 0.8341, 0.7289], ["Ge", 0.2614, 0.8961, 0.8528], ["O", 0.111, 0.1926, 0.6063], ["O", 0.2199, 0.0366, 0.0733], ["Ge", 0.7685, 0.684, 0.6531], ["Ge", 0.2334, 0.2375, 0.665], ["O", 0.3085, 0.1219, 0.7019], ["Ge", 0.4605, 0.1727, 0.3842], ["O", 0.7426, 0.0171, 0.7073], ["O", 0.9651, 0.3364, 0.7147], ["O", 0.2519, 0.7803, 0.2693], ["O", 0.4166, 0.9215, 0.1292], ["O", 0.2226, 0.4041, 0.3723], ["Ge", 0.383, 0.8349, 0.6229], ["O", 0.1913, 0.3339, 0.7655], ["O", 0.8788, 0.172, 0.5788], ["Ge", 0.4311, 0.0896, 0.6311], ["O", 0.798, 0.1156, 0.9607], ["O", 0.2812, 0.4718, 0.9666], ["Ge", 0.6788, 0.248, 0.4719], ["O", 0.3551, 0.5397, 0.7587], ["O", 0.0645, 0.0462, 0.4456], ["O", 0.4057, 0.0971, 0.4909], ["O", 0.1179, 0.444, 0.5742], ["O", 0.3717, 0.2402, 0.2976], ["Ge", 0.7644, 0.9036, 0.7911], ["Ge", 0.0345, 0.6631, 0.718], ["O", 0.6129, 0.2603, 0.1618], ["O", 0.1457, 0.1888, 0.2967], ["Ge", 0.049, 0.684, 0.4703], ["Ge", 0.665, 0.0669, 0.9493], ["O", 0.748, 0.4137, 0.2646], ["Ge", 0.0044, 0.9368, 0.5115], ["Ge", 0.0174, 0.9711, 0.7749], ["O", 0.0341, 0.7167, 0.2224], ["O", 0.4617, 0.8346, 0.327], ["O", 0.5219, 0.1903, 0.6752], ["O", 0.6164, 0.0445, 0.0812], ["O", 0.7586, 0.219, 0.3575], ["Ge", 0.2869, 0.4721, 0.1101], ["O", 0.4652, 0.9512, 0.6499], ["O", 0.4246, 0.4839, 0.1507], ["Ge", 0.5379, 0.1382, 0.1548], ["Ge", 0.7993, 0.7064, 0.4003], ["O", 0.3086, 0.3116, 0.5673], ["O", 0.7432, 0.5487, 0.6887], ["O", 0.8612, 0.9482, 0.5224], ["Ge", 0.0879, 0.9898, 0.0912], ["Ge", 0.9448, 0.6769, 0.1189], ["O", 0.0733, 0.7628, 0.8107], ["Ge", 0.325, 0.8628, 0.3603], ["Ge", 0.8661, 0.1036, 0.086], ["O", 0.2086, 0.5827, 0.1552], ["O", 0.3662, 0.978, 0.9064], ["O", 0.6515, 0.5515, 0.1023], ["O", 0.9086, 0.7023, 0.6654], ["O", 0.3295, 0.5433, 0.5281], ["O", 0.1382, 0.9724, 0.8524], ["O", 0.9756, 0.108, 0.7767], ["O", 0.8379, 0.7705, 0.1042], ["Ge", 0.0843, 0.4159, 0.7113], ["Ge", 0.9831, 0.2019, 0.6704], ["O", 0.4308, 0.3357, 0.8463], ["O", 0.04, 0.8683, 0.0333], ["O", 0.1111, 0.6701, 0.5984], ["O", 0.8808, 0.5529, 0.1485], ["O", 0.6732, 0.1129, 0.5237], ["Ge", 0.2414, 0.2927, 0.2847], ["O", 0.8488, 0.2288, 0.1522], ["Ge", 0.6595, 0.4392, 0.6527], ["Ge", 0.7808, 0.8634, 0.1977], ["O", 0.6479, 0.3566, 0.7696], ["Ge", 0.3571, 0.0177, 0.045], ["O", 0.2377, 0.7913, 0.9517], ["Ge", 0.7397, 0.2775, 0.2292], ["O", 0.277, 0.9964, 0.3364], ["O", 0.0023, 0.0944, 0.0473], ["O", 0.721, 0.3595, 0.5508], ["O", 0.0464, 0.8233, 0.438], ["Ge", 0.4197, 0.573, 0.635], ["O", 0.0556, 0.9282, 0.6443], ["O", 0.3088, 0.8387, 0.5006], ["Ge", 0.544, 0.2626, 0.7976], ["O", 0.7189, 0.631, 0.3097], ["O", 0.5777, 0.1637, 0.8931], ["O", 0.4568, 0.7118, 0.6296], ["O", 0.7128, 0.7789, 0.7441], ["Ge", 0.1437, 0.0495, 0.3276], ["O", 0.6413, 0.847, 0.1835], ["O", 0.8268, 0.9957, 0.1725], ["Ge", 0.5134, 0.5742, 0.0819], ["O", 0.0527, 0.5358, 0.7804], ["O", 0.4158, 0.1441, 0.0793], ["Ge", 0.2456, 0.4292, 0.5099], ["O", 0.5334, 0.4906, 0.6113], ["O", 0.6739, 0.9342, 0.8972], ["O", 0.9183, 0.6341, 0.4374], ["Ge", 0.0966, 0.7642, 0.9526], ["O", 0.4978, 0.5491, 0.941], ["O", 0.5277, 0.0877, 0.2892], ["Ge", 0.7499, 0.5404, 0.2039], ["O", 0.2293, 0.3502, 0.1551]]}, "structure_after_r2scan": {"lattice_angstrom": [[12.273, 0.061, -0.037], [0.061, 12.067, -0.293], [-0.037, -0.293, 12.412]], "sites_fractional": [["O", 0.8227, 0.8398, 0.3331], ["Ge", 0.3909, 0.4693, 0.8782], ["O", 0.0701, 0.968, 0.2343], ["O", 0.5425, 0.2738, 0.439], ["Ge", 0.7932, 0.0616, 0.5821], ["O", 0.4806, 0.6977, 0.132], ["O", 0.7231, 0.7205, 0.5127], ["O", 0.8959, 0.9041, 0.8237], ["Ge", 0.1661, 0.6652, 0.2558], ["O", 0.144, 0.6146, 0.3833], ["O", 0.0225, 0.6504, 0.9953], ["Ge", 0.5068, 0.8277, 0.1922], ["O", 0.2806, 0.8377, 0.7236], ["Ge", 0.2548, 0.8956, 0.8511], ["O", 0.1112, 0.1818, 0.6229], ["O", 0.2213, 0.0309, 0.0851], ["Ge", 0.7638, 0.6882, 0.643], ["Ge", 0.2364, 0.2364, 0.6643], ["O", 0.3176, 0.1248, 0.6996], ["Ge", 0.4612, 0.1658, 0.3869], ["O", 0.7402, 0.0268, 0.7048], ["O", 0.9702, 0.3415, 0.7266], ["O", 0.2579, 0.7733, 0.2699], ["O", 0.4219, 0.9147, 0.1217], ["O", 0.2198, 0.4026, 0.3709], ["Ge", 0.3806, 0.8315, 0.6238], ["O", 0.201, 0.3458, 0.7591], ["O", 0.8824, 0.174, 0.5873], ["Ge", 0.4387, 0.0853, 0.6304], ["O", 0.8045, 0.1044, 0.9623], ["O", 0.2821, 0.4593, 0.9678], ["Ge", 0.6786, 0.2472, 0.4697], ["O", 0.3516, 0.5449, 0.7668], ["O", 0.063, 0.0513, 0.4485], ["O", 0.4186, 0.0856, 0.491], ["O", 0.1106, 0.4358, 0.5712], ["O", 0.3699, 0.2323, 0.3048], ["Ge", 0.7584, 0.913, 0.7848], ["Ge", 0.0302, 0.6695, 0.7092], ["O", 0.6042, 0.2679, 0.176], ["O", 0.1438, 0.1853, 0.296], ["Ge", 0.0494, 0.6865, 0.4649], ["Ge", 0.6662, 0.0751, 0.9506], ["O", 0.7535, 0.4216, 0.268], ["Ge", 0.0076, 0.9424, 0.5151], ["Ge", 0.0127, 0.973, 0.7789], ["O", 0.0383, 0.716, 0.217], ["O", 0.4633, 0.8422, 0.3271], ["O", 0.5356, 0.1795, 0.6796], ["O", 0.6223, 0.0531, 0.0806], ["O", 0.7578, 0.2231, 0.3555], ["Ge", 0.2911, 0.4607, 0.1093], ["O", 0.467, 0.9452, 0.6512], ["O", 0.4285, 0.476, 0.1479], ["Ge", 0.5371, 0.1405, 0.1589], ["Ge", 0.8005, 0.7138, 0.3942], ["O", 0.3002, 0.2997, 0.5566], ["O", 0.7333, 0.5567, 0.6838], ["O", 0.8645, 0.947, 0.5259], ["Ge", 0.0879, 0.9894, 0.0975], ["Ge", 0.9472, 0.6755, 0.1148], ["O", 0.0615, 0.7708, 0.8083], ["Ge", 0.3265, 0.8605, 0.3635], ["Ge", 0.8665, 0.1034, 0.0894], ["O", 0.2091, 0.5721, 0.1545], ["O", 0.3597, 0.9763, 0.9093], ["O", 0.6545, 0.5363, 0.0972], ["O", 0.9042, 0.7017, 0.6551], ["O", 0.3203, 0.5372, 0.538], ["O", 0.1339, 0.9772, 0.8555], ["O", 0.9696, 0.1125, 0.7868], ["O", 0.839, 0.7703, 0.1063], ["Ge", 0.0871, 0.4202, 0.7097], ["Ge", 0.9835, 0.2026, 0.6833], ["O", 0.431, 0.3347, 0.8329], ["O", 0.0371, 0.8702, 0.0306], ["O", 0.1075, 0.6719, 0.5927], ["O", 0.8835, 0.5509, 0.141], ["O", 0.6799, 0.1113, 0.5156], ["Ge", 0.2414, 0.2867, 0.2835], ["O", 0.8398, 0.2341, 0.1492], ["Ge", 0.6551, 0.4403, 0.6531], ["Ge", 0.7828, 0.8677, 0.2005], ["O", 0.6519, 0.3608, 0.7676], ["Ge", 0.3563, 0.0131, 0.0483], ["O", 0.2323, 0.7872, 0.9418], ["Ge", 0.7359, 0.2831, 0.2328], ["O", 0.2745, 0.9948, 0.3453], ["O", 0.0049, 0.0989, 0.0607], ["O", 0.7202, 0.3616, 0.5502], ["O", 0.053, 0.8273, 0.4388], ["Ge", 0.4127, 0.5679, 0.6424], ["O", 0.0543, 0.9336, 0.6475], ["O", 0.3121, 0.8326, 0.4998], ["Ge", 0.5517, 0.265, 0.7969], ["O", 0.7212, 0.6437, 0.2959], ["O", 0.5901, 0.1854, 0.9035], ["O", 0.4528, 0.7063, 0.6342], ["O", 0.7072, 0.7875, 0.7322], ["Ge", 0.1413, 0.0468, 0.3317], ["O", 0.6429, 0.8586, 0.1858], ["O", 0.8301, 0.9998, 0.1767], ["Ge", 0.5167, 0.5658, 0.0831], ["O", 0.0575, 0.5472, 0.7744], ["O", 0.4157, 0.1418, 0.0829], ["Ge", 0.2388, 0.4222, 0.5088], ["O", 0.5233, 0.4793, 0.6173], ["O", 0.6621, 0.9443, 0.8852], ["O", 0.9191, 0.6391, 0.4271], ["Ge", 0.0915, 0.763, 0.9471], ["O", 0.4957, 0.5451, 0.9435], ["O", 0.5296, 0.0836, 0.2867], ["Ge", 0.7541, 0.5411, 0.1975], ["O", 0.238, 0.338, 0.1546]]}, "run_times": ["r²SCAN and HSE06 on the channel's crystal in our DFT code (4 atoms): 11 s on 16 vCPUs (Intel Xeon).", "melt, quench and vibrations of the glass with PET-MAD, 6 runs (114 atoms): 2,234 to 2,953 s each on 4 vCPUs (AMD EPYC).", "r²SCAN relaxation of the glass in our DFT code, 6 runs (114 atoms): 148 to 634 s each on 16 vCPUs (AMD EPYC, Intel Xeon).", "levels of the glass in our DFT code, once with HSE06 and twice with dielectric-dependent PBE0, 6 runs (114 atoms): 408 to 4,064 s each on 16 vCPUs (AMD EPYC, Intel Xeon).", "melt and quench of the insulator on the channel with PET-MAD, 10 runs (297 atoms): 1,083 to 3,598 s each on 16 vCPUs (AMD EPYC).", "r²SCAN relaxation of the stack in our DFT code, 10 runs (387 atoms): 411 to 898 s each on 16 vCPUs (AMD EPYC, Intel Xeon)."]}